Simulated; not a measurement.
{"formula": "Pb8MnSi6O21", "space_group": "R-3c", "property": "Bader charges", "method": {"name": "r²SCAN+U (U = 1.7 eV on Mn), with Bader's analysis of the density", "program": "our DFT code", "known_error": "In our tests on over 100 crystals, our DFT code's and VASP's mean charges of an element differed by 0.01 e in the median, and by about 0.3 e at most, in perchlorates, where our DFT code's match a calculation with all the electrons."}, "notes": ["Sites are numbered by element in the order of the structure's list, and are given only where an element's atoms differ by 0.05 e or more.", "A Bader charge is not an oxidation state: in a salt it's usually smaller, and in an alloy it also counts how the atoms share the space.", "Our own script averages the atoms' charges, and gives any maximum of the density on a bond between two like atoms of a non-metal or metalloid to those atoms.", "The values leave out spin–orbit coupling.", "The remaining notes are on the crystal's structure and ground state.", "In our tests on oxides of divalent Mn or Ni, the gap in r²SCAN with a U was mostly too narrow, by up to 1.8 eV.", "r²SCAN+U can choose the wrong magnetic order, or give one to a crystal that really has none."], "caution": "The crystal's structure or ground state is in some doubt; see the notes after the results.", "values": {"mean_charges_e": {"Pb": 1.42, "Mn": 1.57, "Si": 3.3, "O": -1.56}, "charges_of_unlike_sites_e": {"Pb1": 1.47, "Pb2": 1.4, "O1": -1.69, "O2": -1.55, "O3": -1.55, "O4": -1.51}, "mean_basin_volumes_Å3": {"Pb": 24.0, "Mn": 10.5, "Si": 2.8, "O": 15.1}}, "structure": {"cell": {"a": 9.843, "c": 38.44}, "sites": [["Pb", "12c", 0, 0, 0.1628], ["Pb", "36f", 0.0211, 0.2573, 0.4604], ["Mn", "6a", 0, 0, 0.25], ["Si", "36f", -0.004, 0.398, 0.9511], ["O", "18e", 0.387, 0, 0.25], ["O", "36f", -0.047, 0.3786, 0.1823], ["O", "36f", 0.0394, 0.186, 0.2121], ["O", "36f", 0.0613, 0.4767, 0.057]], "relaxed_in": "r²SCAN+U (U = 1.7 eV on Mn)", "starting_structure": "a calculated one from the Materials Project"}, "ground_state": {"method": "r²SCAN+U", "program": "our DFT code", "energy_above_hull_meV_per_atom": 0, "magnetic_order": "ferromagnetic", "kind_of_order_is_decided_in_this_method": false}, "notes_on_the_results": {"notes": ["The remaining notes are on the crystal's structure and ground state.", "The crystal's relaxation moved far from the starting structure.", "The magnetic order is undecided, since the lowest states are too close to rank with confidence. The spins lie 8.6 Å or more apart and hardly couple, so they would be paramagnetic at all but the lowest temperatures.", "The gap depends on the order: in r²SCAN+U and on the same k-points, another state, with opposed spins and no net moment, has a gap that is 0.06 eV wider."]}, "run_times": {"this_property": ["Our DFT code, r²SCAN+U single point with Bader charges (72 atoms, 49 k-points, spin-polarised): 2.8 min on 16 vCPUs (AMD EPYC)."]}}